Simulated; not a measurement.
{"formula": "Ga2O3", "space_group": "C2/m", "property": "doping limits", "method": {"name": "r²SCAN supercells of the charged native defects, at one k-point, corrected for their size, and set against HSE06's band edges, with the energies of some that come near setting a limit from a larger supercell of 160 atoms", "program": "VASP 6.6.1, with our DFT code for the band edges and the permittivity, and pydefect 0.10.1 for the correction", "known_error": "Where two crystals' limits differed by 0.75 eV or more, the one with the lower value had reached the higher measured carrier density in 26 of 26 p-type pairs, mostly against three oxides, and 36 of 47 n-type ones, and in wide gaps the limits can be too hopeful by 0.7 eV or more."}, "notes": ["The limits are from vacancies of Ga and O; interstitial Ga and O; the antisites O on Ga and Ga on O. Net charges are in brackets, with any spin. With its electrons paired, each is taken at its usual charges, or, if it has none, at growing charges of both signs, up to one that is too great for it, and beyond 4 only as far as its ions' full charges lead. Unpaired electrons are tried where one of those states has a level for them. A listed state needn't be the defect's stable one anywhere in the gap, and at a high charge may include carriers that the host traps beside it. The supercell has 80 atoms, and its images lie 9.5 Å apart. There, at one mean-value k-point, away from Γ, VASP relaxed 97 defect structures with PBEsol, and then, with r²SCAN, each defect's best at each charge that it held. A relaxation stops, often at its first step in the second functional, once it is predicted to gain under 4 meV more in the first or 8 meV in the second, and that gain is counted. One that runs out of steps may have up to 50 meV left. The size correction (after Kumagai and Oba) uses a static permittivity of 10.0 to 12.4 by axis.", "A limit is the Fermi level at which the first of these native defects costs nothing, and says nothing of whether a dopant dissolves or is shallow.", "The remaining notes are on the crystal's structure and ground state.", "The gap in r²SCAN is typically 20 to 30% too narrow, by our tests."], "caution": "Some of these results are doubtful; see the notes after them.", "structure": {"cell": {"a": 12.255, "b": 3.039, "c": 5.808, "beta": 103.81}, "sites": [["Ga", "4i", 0.0905, 0, 0.2948], ["Ga", "4i", 0.3413, 0, 0.1855], ["O", "4i", 0.1642, 0, 0.6092], ["O", "4i", 0.1733, 0, 0.0635], ["O", "4i", 0.4963, 0, 0.7562]], "relaxed_in": "r²SCAN", "starting_structure": "a measured one from the Crystallography Open Database"}, "values": {"host_band_gap_eV": 4.18, "p_type_limit_above_valence_band_eV": null, "n_type_limit_below_conduction_band_eV": -0.83, "growth_for_these_limits": "the best for each doping"}, "ground_state": {"method": "r²SCAN", "program": "our DFT code", "energy_above_hull_meV_per_atom": 0, "magnetic_order": "none"}, "notes_on_the_results": {"notes": ["Aligned by the mean electrostatic potential, HSE06's valence-band top lies 0.85 eV below r²SCAN's, and its conduction-band bottom 0.33 eV above r²SCAN's, whose gap is 3.00 eV with the supercell's settings. The chemical potentials are bounded by the crystal's competing phases, calculated in our DFT code with r²SCAN at 0 K, and by O₂ at 1000 K and 1 bar, with free energies from CODATA and the NIST-JANAF tables. Any lower form of its own formula is ignored.", "With r²SCAN, VASP also relaxed the defects that come within 0.2 eV of setting the n-type limit in a larger supercell, of 160 atoms whose images lie 12.2 Å apart, and corrected them likewise. That changed their energies by −0.18 eV for the Ga vacancy (3−). The results include those changes, while the structures and the other defects' energies are the first cell's. The first cell alone gave an n-type limit of −0.89 eV. In our tests, doubling the cell once more moved such defects' pinning levels by 0.03 eV on average, either way, and by 0.16 at most.", "p-type limit: not settled, since the whole cell rearranged around one form of Ga on O (5+), which might pin first. The structures that did settle put it at 1.00 eV or more, counted from the valence-band top into the gap. With the Fermi level at that value, the O vacancy (2+) costs nothing. This is with chemical potentials, counted from the elements at 0 K, of −3.57 eV for Ga and −1.10 eV for O, in equilibrium with O₂ gas at 1000 K and 1 bar.", "In that growth, with the Fermi level at the valence-band top, the formation energies, in the order in which the donors would pin it, are −2.00 eV for the O vacancy (2+), −2.75 eV for interstitial Ga (3+), −2.97 eV for Ga on O (5+), −1.54 eV for Ga on O (4+, spin 1/2), −0.53 eV for Ga on O (3+), 1.69 eV for interstitial Ga (2+, spin 1/2), 3.46 eV for Ga on O (2+, spin 1/2), 4.80 eV for O on Ga (2+, spin 1/2), 4.62 eV for interstitial Ga (+), 5.58 eV for O on Ga (+, spin 1) and 6.65 eV for Ga on O (+). Around the O vacancy (2+), one Ga atom nearby moves 1.2 Å away from the site, and then has 3 O at 1.83 Å.", "n-type limit: −0.83 eV, counted from the conduction-band bottom into the gap, and so inside the band. Only with the Fermi level there would the Ga vacancy (3−) cost nothing. This is in the growth that favours n-type doping most, with chemical potentials, counted from the elements at 0 K, of −0.18 eV for Ga and −3.36 eV for O, in equilibrium with solid GaO from our own calculations. The limit depends on how stable solid GaO really is, for which only a predicted structure was used.", "In that growth, with the Fermi level at the conduction-band bottom, the formation energies, in the order in which the acceptors would pin it, are 2.48 eV for the Ga vacancy (3−), 7.95 eV for O on Ga (5−), 3.60 eV for interstitial O (2−), 8.58 eV for O on Ga (4−, spin 1/2), 4.33 eV for the Ga vacancy (2−, spin 1/2), 6.52 eV for Ga on O (3−), 8.47 eV for O on Ga (3−), 5.78 eV for Ga on O (2−, spin 1/2), 9.26 eV for O on Ga (2−, spin 1/2), 4.86 eV for interstitial O (−, spin 1/2), 5.04 eV for Ga on O (−) and 10.71 eV for O on Ga (−). Where a defect costs more at a greater charge, by these energies it never takes that charge with the Fermi level in the gap. Around the Ga vacancy (3−), one Ga atom nearby moves 1.8 Å, to lie between two empty sites, and then has 6 O at 1.94 to 2.01 Å.", "HSE06 often falls short in a gap this wide. DD-RSH-CAM, a hybrid whose exact exchange follows the crystal's screening in r²SCAN, puts the band edges 5.7 eV apart, by our DFT code and without spin–orbit coupling. In oxides that is often 0.5 eV or more too wide. With its edges in place of HSE06's, the same defects would give an n-type limit of −0.50 eV. In our tests on four oxides and nitrides, published n-type limits lay within about 0.2 eV of DD-RSH-CAM's, and three p-type ones between the two hybrids'.", "O on Ga (3+) is left out, since it doesn't hold that charge here, and takes electrons from the valence band or from distant atoms. Whether a defect holds a charge was tested only in PBEsol or r²SCAN, so a state that is left out might be held with the Fermi level between r²SCAN's band edge and HSE06's. A hole or an electron in a wide orbital that is made of a band's own states is taken to move with that band's edge from r²SCAN to HSE06. The formation energies above include that change, which is 0.33 eV for interstitial Ga (2+, spin 1/2). Far inside a band, a charge state that wasn't calculated can form first. So may one that the defect doesn't hold at the band's edge. Such a limit can therefore be too hopeful, by up to about 1 eV."]}, "run_times": {"this_property": ["Our DFT code, r²SCAN single point (10 atoms, 96 k-points): 14 s on 4 vCPUs (Intel Xeon).", "Our DFT code, HSE06 single point with band energies (10 atoms, 72 k-points, bands at 5 k-points): 32 s on 16 vCPUs (Intel Xeon).", "Our DFT code, r²SCAN single point with band energies (10 atoms, 200 k-points, bands at 4 k-points): 5 s on 4 vCPUs (Intel Xeon).", "Our DFT code, r²SCAN DFPT Γ-point phonons, permittivity and Born charges with their ground state (10 atoms, 96 k-points, further k-points of its own for the field's response): 20 s on 16 vCPUs (Intel Xeon).", "pydefect, finite-size charge corrections, 122 runs: 2 to 3 s each on 4 vCPUs, summing to 5.1 min.", "Our DFT code, r²SCAN DFPT permittivity and Born charges with their ground state (10 atoms, 96 k-points, further k-points of its own for the field's response): 20 s on 4 vCPUs (AMD EPYC 9R45).", "Our DFT code, RPA@r²SCAN dielectric matrix at one q-point with its ground state (10 atoms, 6 k-points, 943 empty bands, 150 eV screening cutoff): 6 s on 16 vCPUs (AMD EPYC).", "Our DFT code, DD-RSH-CAM single point (10 atoms, 72 k-points): 25 s on 16 vCPUs (AMD EPYC).", "Our DFT code, DD-RSH-CAM's screened stand-in single point with band energies (10 atoms, 72 k-points, bands at 5 k-points): 52 s on 16 vCPUs (AMD EPYC).", "Its runs, timed or not, include those on the perfect crystal, and any on an element, but not those behind its hull of competing phases."]}}